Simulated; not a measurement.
{"property": "core-level binding energies and their shifts (XPS)", "surface": "bare W(110)", "species": "BuNH2 (butylamine), adsorbed whole. Its N is bonded to 1 W of the surface.", "structure_from": "r²SCAN+rVV10 in our DFT code relaxed it, after a search with a learned potential. It's the lowest structure found in which the adsorbate stays whole, and its reactions, which may lead lower, weren't searched for. In that functional it lies at -1.78 eV from the clean slab and the free adsorbate.", "series": ["Core levels after adsorption of ammonia and the primary amines, RNH2, on bare W(110), changing the group R", "Core levels after adsorption of butyl compounds, BuX, on bare W(110), changing the head group X", "Core levels after adsorption of BuNH2 on the close-packed faces of bare metals, changing the metal", "Core levels after adsorption of BuNH2 on the metals, nitrides and oxides that meet in selective deposition, changing the surface"], "slab": "The slab was cut from the bulk crystal, with 4 atomic layers. The lowest 2 are held at the bulk's places. Here its cell has 64 W, 4 C, N and 11 H in all, on 1.13 nm², which makes 0.88 of the added species per nm².", "definition": "A binding energy is the energy that takes one electron out of that atom's core shell, with the other electrons relaxed and the nuclei held, as in the main line of an X-ray photoelectron spectrum (XPS). It counts from the Fermi level. For a shift from a gas, the clean face's work function is added. A shift is this line less the other, so that a positive one is a higher binding energy. Its initial-state part is the change in the depth of the shell's Kohn–Sham level without a hole, and its final-state part is the rest, which is negative where the hole is better screened. Satellites, multiplets and vibrations are left out.", "method": "Plane-wave PAW DFT in VASP 6.6.1, in r²SCAN, RPBE and PBEsol, all on that one structure, with a cutoff of 450 eV, real-space projectors, Gaussian smearing of 0.15 eV, a Γ-centred 3×3 mesh, and the Coulomb kernel cut off across the vacuum. The PAW files are W_sv_GW, C, N_GW and H. Each energy is the difference of two self-consistent total energies, with and without the hole (ΔSCF). The hole is spherical and has no spin, and the rest of the core is frozen. The runs have no spin. The electron goes to the Fermi level. Our own classical correction, for a charge and its mirror image with the calculated dipole, takes out the repulsion of the hole's periodic images. Charges are Bader's, from critic2, and count the hole's own. They're only a rough guide to a shift, since a hole makes its atom's basin swell, and the border between two atoms of one element moves easily. So a species' gain of Bader electrons overstates what the hole draws from the slab, most of all where its atom is bonded to the surface. A bond here is a distance within about 0.4 Å of the sum of two covalent radii.", "scale": "The calculation gives only differences, so each functional is made to match one measured line of each element, which no shift depends on: N 1s at 405.52 eV in NH3 gas (as given by Jana and Herbert, 2023); C 1s at 290.84 eV in CH4 gas (as given by Wang and Chong, 2025); W 4f7/2 at 31.4 eV from the Fermi level in tungsten (as given by the X-Ray Data Booklet).", "known_errors": "Our lab check was on faces of metals, clean and with atoms or small molecules. r²SCAN missed 19 measured shifts of the substrate's own top atoms by 0.07 eV on average, or 20% of their mean size (RPBE by 0.06 eV and PBEsol by 0.06 eV), and by 0.1 at most, and had the right sign in 15 of the 15 of 0.2 eV or more. It missed 34 binding energies by 0.20 eV on average, or 0.05% (RPBE by 0.26 eV and PBEsol by 0.27 eV), and by 0.7 at most. In a change of those from one species or surface to another it missed by 0.29 eV, or 23% of the changes' mean size. That met our own marks. It had no case like this one, with such a species on this sort of substrate, so these values' errors may be larger. On the molecules by which we chose the PAW files, r²SCAN's shifts differed on average from those of all-electron PySCF, whose whole core relaxes, by 0.04 eV for N (1%; 8 molecules; 0.02 eV in the final-state part alone), 0.05 eV for C (1%; 10 molecules; 0.03 eV in the final-state part alone) and 0.07 eV for W (1%; 4 molecules; 0.03 eV in the final-state part alone). In tests on Al, Cu or Ru, a line moved by 0.02 eV on average and 0.07 at most with the holes twice as far apart, at the same coverage (6 holes, in PBEsol); by 0.01 eV on average and 0.02 at most with a finer k-mesh (6 holes, in PBEsol); by 0.04 eV on average and 0.14 at most with a cutoff of 600 eV and exact projectors (6 holes, in r²SCAN). At the top of a tall species the holes' distance moved one by 0.11 eV. No thicker slab of a metal was tested. No shift of a surface species from a free molecule was checked against measurements, and such a one also has the error of the face's vacuum level. The lines are for this coverage, and include the field of the species in the other cells. In three PBEsol tests outside metals, a quarter of the coverage moved a line by 0.14 to 0.37 eV, or 14 to 27% of the species' change to the vacuum level. A line also depends on its structure: bonds 0.02 Å shorter moved one molecule's Hf 4f by 0.22 eV.", "substrate": {"about": "Its own lines are of a hole in a supercell of 64 atoms of the bulk crystal, at the slab's calculated lattice. The scales' crystals have lattices of their own, so even a pure metal's line can differ a little from the one that sets its scale.", "binding_energy_eV": {"W 4f7/2": {"r²SCAN": 31.39, "RPBE": 31.39, "PBEsol": 31.39}}, "clean_face's_work_function_eV": {"r²SCAN": 4.92, "RPBE": 4.68, "PBEsol": 4.92}, "work_function_with_the_species_in_r²SCAN_eV": 3.77}, "lines": [{"line": "N 1s", "atom": "N1", "which_is": "N in BuNH2, bonded to 2 H and C, and to W of the surface", "atoms_like_it_with_itself": 1, "bond_lengths_ang": {"H": [1.02, 1.02], "C": [1.49], "surface W": [2.29]}, "height_over_the_clean_face's_outermost_heavy_atom_ang": 2.4, "binding_energy_eV": {"r²SCAN": 400.0, "RPBE": 400.01, "PBEsol": 400.02}, "shifts": [{"from": "free BuNH2's N bonded to 2 H and C", "eV": {"r²SCAN": 0.17, "RPBE": -0.01, "PBEsol": 0.14}, "initial-state_part_in_r²SCAN_eV": 3.16, "final-state_part_in_r²SCAN_eV": -2.99}], "in_r²SCAN": {"bader_charge_without_and_with_the_hole_e": [-1.25, -1.34], "species'_gain_of_bader_electrons_with_the_hole": 0.45, "correction_for_the_hole's_images_already_included_eV": -0.01}}, {"line": "C 1s", "atom": "C2", "which_is": "C in BuNH2, bonded to 2 H, N and C", "atoms_like_it_with_itself": 1, "bond_lengths_ang": {"H": [1.1, 1.1], "N": [1.49], "C": [1.51]}, "height_over_the_clean_face's_outermost_heavy_atom_ang": 3.2, "binding_energy_eV": {"r²SCAN": 285.98, "RPBE": 285.95, "PBEsol": 285.92}, "shifts": [{"from": "free BuNH2's C bonded to 2 H, N and C", "eV": {"r²SCAN": -0.37, "RPBE": -0.57, "PBEsol": -0.47}, "initial-state_part_in_r²SCAN_eV": 2.01, "final-state_part_in_r²SCAN_eV": -2.38}], "in_r²SCAN": {"bader_charge_without_and_with_the_hole_e": [0.33, -0.78], "species'_gain_of_bader_electrons_with_the_hole": 0.42, "correction_for_the_hole's_images_already_included_eV": -0.05}}, {"line": "C 1s", "atom": "C3", "which_is": "C in BuNH2, bonded to 2 H and 2 C", "atoms_like_it_with_itself": 1, "bond_lengths_ang": {"H": [1.1, 1.1], "C": [1.52, 1.52]}, "height_over_the_clean_face's_outermost_heavy_atom_ang": 3.8, "binding_energy_eV": {"r²SCAN": 285.04, "RPBE": 285.07, "PBEsol": 285.01}, "shifts": [{"from": "free BuNH2's C bonded to 2 H and 2 C (the one at 290.58 eV in r²SCAN, 1.52 and 1.52 Å from its heavy neighbours)", "eV": {"r²SCAN": -0.62, "RPBE": -0.78, "PBEsol": -0.72}, "initial-state_part_in_r²SCAN_eV": 1.29, "final-state_part_in_r²SCAN_eV": -1.91}], "in_r²SCAN": {"bader_charge_without_and_with_the_hole_e": [0.02, -1.08], "species'_gain_of_bader_electrons_with_the_hole": 0.33, "correction_for_the_hole's_images_already_included_eV": -0.12}}, {"line": "C 1s", "atom": "C4", "which_is": "C in BuNH2, bonded to 2 H and 2 C", "atoms_like_it_with_itself": 1, "bond_lengths_ang": {"H": [1.1, 1.11], "C": [1.51, 1.52]}, "height_over_the_clean_face's_outermost_heavy_atom_ang": 3.3, "binding_energy_eV": {"r²SCAN": 284.9, "RPBE": 284.9, "PBEsol": 284.87}, "shifts": [{"from": "free BuNH2's C bonded to 2 H and 2 C (the one at 290.38 eV in r²SCAN, 1.52 and 1.53 Å from its heavy neighbours)", "eV": {"r²SCAN": -0.57, "RPBE": -0.76, "PBEsol": -0.67}, "initial-state_part_in_r²SCAN_eV": 1.8, "final-state_part_in_r²SCAN_eV": -2.37}], "in_r²SCAN": {"bader_charge_without_and_with_the_hole_e": [0.04, -1.08], "species'_gain_of_bader_electrons_with_the_hole": 0.39, "correction_for_the_hole's_images_already_included_eV": -0.06}}, {"line": "C 1s", "atom": "C5", "which_is": "C in BuNH2, bonded to 3 H and C", "atoms_like_it_with_itself": 1, "bond_lengths_ang": {"H": [1.09, 1.09, 1.1], "C": [1.52]}, "height_over_the_clean_face's_outermost_heavy_atom_ang": 4.0, "doubt": "With a hole in every cell the work function is under 2 eV, so the species probably draws too many electrons. In one such test, putting the holes twice as far apart cut those by 30%, and the line by 0.11 eV.", "binding_energy_eV": {"r²SCAN": 284.86, "RPBE": 284.89, "PBEsol": 284.78}, "shifts": [{"from": "free BuNH2's C bonded to 3 H and C", "eV": {"r²SCAN": -0.77, "RPBE": -0.94, "PBEsol": -0.88}, "initial-state_part_in_r²SCAN_eV": 1.04, "final-state_part_in_r²SCAN_eV": -1.81}], "in_r²SCAN": {"bader_charge_without_and_with_the_hole_e": [0.03, -1.12], "species'_gain_of_bader_electrons_with_the_hole": 0.32, "correction_for_the_hole's_images_already_included_eV": -0.14}}, {"line": "W 4f7/2", "atom": "W6", "which_is": "surface W bonded to 10 W, and to N of the species", "atoms_like_it_with_itself": 1, "bond_lengths_ang": {"W": "2.75 to 3.19", "species N": [2.29]}, "height_over_the_clean_face's_outermost_heavy_atom_ang": 0.1, "binding_energy_eV": {"r²SCAN": 31.32, "RPBE": 31.31, "PBEsol": 31.32}, "shifts": [{"from": "the substrate's own line", "eV": {"r²SCAN": -0.07, "RPBE": -0.08, "PBEsol": -0.07}, "initial-state_part_in_r²SCAN_eV": 0.1, "final-state_part_in_r²SCAN_eV": -0.17}], "in_r²SCAN": {"bader_charge_without_and_with_the_hole_e": [0.24, -0.34], "correction_for_the_hole's_images_already_included_eV": 0.0}}], "agreement_of_the_functionals": {"shifts_whose_sign_they_agree_on": 4, "shifts_whose_sign_they_disagree_on": 0, "other_shifts_within_0.1_eV_of_zero_in_one_or_more": 2, "their_mean_span": "0.15 eV, or 35% of the shifts' mean size"}, "clean_face's_top_atoms'_binding_energies_in_r²SCAN_eV": ["W bonded to 10 W, 0.0 Å deep: 31.16", "W bonded to 14 W, 2.2 Å deep: 31.40"], "structure": {"about": "In Å, with z along the outward normal. The atoms with lines are numbered, and the rest of the species and the slab's nearest atoms follow.", "cell_ang": [[10.951, 0.0, 0.0], [-3.65, 10.325, 0.0], [0.0, 0.0, 22.0]], "atoms": ["N1 0.00 0.00 0.00", "C2 1.14 -0.57 0.77", "C3 2.34 -2.70 1.39", "C4 1.05 -2.07 0.89", "C5 2.21 -4.20 1.58", "W6 -0.06 -0.01 -2.29", "H 1.45 -4.44 2.33", "H 1.91 -4.69 0.65", "H 3.15 -4.65 1.90", "H 2.65 -2.22 2.32", "H 3.13 -2.49 0.66", "H 0.20 -2.35 1.52", "H 0.81 -2.51 -0.10", "H 1.17 -0.12 1.76", "H 2.06 -0.28 0.25", "H -0.87 -0.43 0.32", "H -0.08 0.99 0.20", "W 0.84 -2.61 -2.43", "W -0.97 2.58 -2.43", "W -2.81 -0.02 -2.43", "W 2.69 0.00 -2.44", "W -0.98 -1.31 -4.58", "W 0.85 1.28 -4.58", "W -1.89 5.14 -2.42", "W 3.59 -2.59 -2.42", "W 1.77 2.58 -2.43", "W -1.90 -2.60 -2.43", "W -1.88 1.27 -4.57", "W 1.75 -1.30 -4.57"]}, "run_times": ["the ground state of a slab in VASP, in PBEsol and then RPBE and then r²SCAN (80 atoms): 4,237 s on 16 vCPUs (AMD EPYC).", "a core hole of a slab in VASP, in PBEsol and then RPBE and then r²SCAN, 6 runs (80 atoms): 6,790 to 12,061 s each on 16 vCPUs (AMD EPYC, Intel Xeon)."]}